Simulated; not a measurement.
{"step": "Mo(NH)F5* → Mo(HF)NF4*", "face": "β-Mo₂N(001)", "about": "Part of a network of reactions for the thermal atomic layer deposition of Mo2N on itself. The slab was cut from the crystal at rev-vdW-DF2's lattice (a = 4.244, c = 7.987 Å), and is 10.3 Å thick, with its lowest 67% of atoms held and Mo and N outermost. In rev-vdW-DF2 it had the lowest surface energy of 12 endings with the film's own formula, of 8 low-index faces that aren't polar, each in its smallest cell. In rev-vdW-DF2's tests of this slab with Cl, CO and an adatom, a finer k-mesh than the energies' moved an energy of adsorption by up to 0.03 eV (1.3%), a wider cell (where the site was the same) by 0.01 eV (0.4%), and more held layers by 0.01 eV (0.6%), where the percentages are of those energies' mean size. In rev-vdW-DF2 3.5% of the bulk crystal's phonon modes are imaginary, down to 125i cm⁻¹, so it may distort, though this slab didn't. By that functional's static energies this ending would take up more N wherever the film is stable, so a lone fragment here binds to a face that would probably be partly covered. Vibrations are taken on a rigid slab, so by the reduced mass the stretch of a bond to one of its N, other than H's, can be a quarter or more too low. The film is taken to be this form of the crystal, though it may grow in another, or be amorphous.", "method": "Plane-wave PAW DFT in our DFT code. rev-vdW-DF2 made the structures and vibrations, from starts that learned potentials proposed, and r²SCAN+rVV10, optB88-vdW and RPBE are single points on those structures. optB88-vdW is close kin to rev-vdW-DF2, so their agreement shows little, and RPBE has no dispersion, so it binds large fragments too weakly. A star marks what is adsorbed. Each fragment is alone in its cell on a clean face, where a film that grows is crowded and rough. Energies are electronic, with no zero-point energy unless they say so. The slab is Mo72N36, with its lowest 72 atoms held, in a cell of 1.08 nm² by 27.5 Å, with a dipole correction. Its k-mesh is 2×2 shifted for structures and 3×3 shifted for energies, which are extrapolated from a Gaussian smearing of 0.2 eV. Each energy had a search for lower electronic states. rev-vdW-DF2's also tested for a magnet, and the other methods have spin only where it found one. Wavenumbers are with the slab held still, so by the reduced mass the stretch of a bond to one of its atoms is too low, by up to about half where that atom is much the lighter. Reactants and products are each at their lowest found, and apart, from runs that aren't among those timed here. Atoms count as bonded within 1.22 times the sum of their covalent radii plus 0.1 Å, and hollows of different stacking aren't told apart.", "search": "The learned potential PET-MAD began 18 scans and 40 guesses with the bonds half made, and refined the lowest, which it also tried at 24 other places. Another learned potential climbed from 32 copies of the lowest tops. DFT tried 2 of the lowest paths, and a lower one may exist. Moves between sites and conformers are taken to be faster than the step. One calculator jumped between all these structures, which is the likely cause of any warning on its trajectory's energy.", "known_errors": ["Against 15 barriers of small molecules on Ru, Rh, Ir and NiAl, derived from measurements (three are those of functionals that match molecular beams, one of them RPBE), the mean absolute error was 0.41 eV (46% of the mean size) in rev-vdW-DF2, 0.50 (55%) in r²SCAN+rVV10, 0.35 (39%) in optB88-vdW and 0.16 (18%) in RPBE. On average rev-vdW-DF2 put the 7 from the gas 0.56 eV (77%) too low, the 5 splittings on the surface 0.29 eV (31%) too low and the 3 recombinations 0.28 eV (22%) too high. In rev-vdW-DF2, 29 differences between them of over 0.2 eV (0.87 on average) were 58% off, and 86% had the right sign. So rev-vdW-DF2 missed our pass mark (0.2 eV and 25%, with differences under 50% off and 85% right in sign). RPBE met it. Trends between faces are barely tested. No measured case had a halogen, a precursor or a large ligand, or was on Mo or a silicide.", "In all 26 whole reactions that were checked against tabulated enthalpies (of metal halides, carbonyls and RuO₄), all four methods put the way from the gaseous precursor to the film too far uphill, by a mean 1.6 to 1.9 eV a molecule (47% to 57% of the mean size). Their spread doesn't show this error, and how it's shared among the steps is unknown.", "A random 162 steps were searched again on PET-MAD alone, about three times as hard and from another seed. In rev-vdW-DF2 its top was over 0.1 eV lower (about 14% of a typical barrier) in 24, and that much higher in 11. Only 10 of the lower ones were converged saddles that lead to the products, and those were at most 0.5 eV lower.", "As a test of the program alone, VASP made r²SCAN+rVV10 single points on the same structures for 1099 steps of smaller fragments without spin. Its barriers differed from our DFT code's by a mean 0.004 eV (0.6% of their mean size), and by at most 0.03."], "outcome": "The top is a saddle that was converged on DFT's forces, with a negative curvature along its mode. DFT relaxations from its two sides gave the structures before and after it. Those could stop at 0.05 eV/Å, so either may be a shelf and no true minimum.", "top_above_the_reactants_eV": {"r²SCAN+rVV10": 1.4, "optB88-vdW": 1.33, "RPBE": 1.24}, "reaction_energy_eV": {"rev-vdW-DF2": 0.68, "r²SCAN+rVV10": 0.65, "optB88-vdW": 0.77, "RPBE": 1.13, "range": "0.48 eV, 59% of their mean size (0.12 eV without RPBE)", "signs": "agree"}, "rates": {"about": "By transition-state theory, at kT/h over the highest in free energy of the top and the two sides, with no tunnelling, diffusion or count of equivalent paths. Where two fragments meet, a constant is per site, and is to be multiplied by both coverages. The adsorbate's atoms vibrate harmonically on a rigid slab, with imaginary modes and those under 50 cm⁻¹ raised to that, which understates the entropy of what is loosely bound.", "°C": [200, 300, 400], "forward": {"rev-vdW-DF2_zero_point_change_to_the_top_eV": -0.13, "rev-vdW-DF2_prefactor_over_the_top_at_300_°C_per_s": "5.7e+12", "log10_rate_constant_per_s": {"rev-vdW-DF2": [0.6, 2.8, 4.3], "r²SCAN+rVV10": [-0.9, 1.5, 3.2], "optB88-vdW": [-0.1, 2.1, 3.7], "RPBE": [0.8, 2.9, 4.4], "range": [1.7, 1.4, 1.2], "range_without_RPBE": [1.5, 1.3, 1.1]}}, "backward": {"rev-vdW-DF2_zero_point_change_to_the_top_eV": -0.11, "rev-vdW-DF2_prefactor_over_the_top_at_300_°C_per_s": "1.0e+13", "log10_rate_constant_per_s": {"rev-vdW-DF2": [7.9, 8.8, 9.4], "r²SCAN+rVV10": [6.1, 7.3, 8.2], "optB88-vdW": [8.1, 9.0, 9.6], "RPBE": [13.0, 13.0, 13.0], "range": [6.9, 5.7, 4.8], "range_without_RPBE": [2.0, 1.7, 1.4]}}}, "in_rev-vdW-DF2": {"apart": {"Mo(NH)F5*": "Mo to 2 Mo; F to 1 Mo (×3); N to 1 Mo", "Mo(HF)NF4*": "Mo to 4 Mo; F to 1 Mo (×4); N to 5 Mo"}, "along_the_path": {"before": {"eV_against_the_top_on_the_structures_mesh": -0.71, "parting_N7–H8_Å": 1.04, "forming_F2–H8_Å": 2.17, "bonded": "Mo to 1 Mo; F to 1 Mo (×2); N to 2 Mo"}, "top": {"eV_against_the_top_on_the_structures_mesh": 0.0, "parting_N7–H8_Å": 1.34, "forming_F2–H8_Å": 1.14, "bonded": "Mo to 2 Mo; F to 1 Mo (×2); N to 2 Mo"}, "after": {"eV_against_the_top_on_the_structures_mesh": -0.08, "parting_N7–H8_Å": 1.86, "forming_F2–H8_Å": 0.97, "bonded": "Mo to 3 Mo; F to 1 Mo (×2); N to 2 Mo"}}, "at_the_top": {"bonds_to_the_slab_Å": {"Mo1–Mo(s)": [2.88, 3.31], "F3–Mo(s)": [2.08], "F5–Mo(s)": [2.05], "N7–Mo(s)": [2.05, 2.09]}, "own_bonds_Å": {"Mo1–F2": 2.17, "Mo1–F3": 2.04, "Mo1–F4": 1.87, "Mo1–F5": 2.16, "Mo1–F6": 1.88, "Mo1–N7": 1.95, "F2–H8": 1.14, "N7–H8": 1.34}, "bader_charge_e": -1.67, "bader_charges_e": {"Mo1": 2.23, "F2": -0.66, "F3": -0.67, "F4": -0.57, "F5": -0.69, "F6": -0.6, "N7": -1.29, "H8": 0.59}, "work_function_eV": {"clean": 4.15, "with_it": 5.57}, "d_band_centre_of_the_bonded_atoms_when_clean_eV": -0.3, "moment_of_the_cell_μB": 0.81, "largest_move_of_a_slab_atom_Å": 0.21, "wavenumbers_cm-1": "806i 60 69 89 118 139 166 190 192 216 221 234 295 337 387 408 422 471 594 629 646 768 936 1554", "structure_Å": "Mo1 0.00 0.00 2.34; F2 1.39 -1.27 3.42; F3 -1.44 1.34 1.79; F4 -1.16 -0.40 3.76; F5 -0.92 -1.85 1.73; F6 0.86 1.52 3.03; N7 1.45 -0.64 1.21; H8 1.84 -1.17 2.38; Mo(s) 1.94 0.80 -0.21; Mo(s) -0.95 0.98 -0.20; Mo(s) -0.98 -2.02 -0.31; Mo(s) 1.97 -2.00 -0.22"}}, "doubts": ["Some of these results are doubtful; see the notes after them."], "notes_on_the_results": {"doubts": ["Mo(NH)F5* has a moment in r²SCAN+rVV10 that differs from rev-vdW-DF2's by over 2 μB, so that energy may include the slab's own magnetism.", "Mo(HF)NF4* has a moment in r²SCAN+rVV10 that differs from rev-vdW-DF2's by over 2 μB, so that energy may include the slab's own magnetism.", "The top has a moment in r²SCAN+rVV10 that differs from rev-vdW-DF2's by over 2 μB, so that energy may include the slab's own magnetism."]}, "run_times": ["a search for a fragment's poses with the learned potential PET-MAD (116 atoms): 853 s on 16 vCPUs (AMD EPYC).", "a search for a step's saddles with the learned potential PET-MAD (116 atoms): 1,995 s on 16 vCPUs (AMD EPYC).", "rev-vdW-DF2 search for a saddle and its ends in our DFT code, with the learned potential PET-MAD choosing the steps, 2 runs (116 atoms): 1,242 to 2,183 s each on 16 vCPUs (AMD EPYC, Intel Xeon).", "rev-vdW-DF2 relaxation of a slab in our DFT code (108 atoms): 56 s on 16 vCPUs (AMD EPYC).", "rev-vdW-DF2 single point on a slab in our DFT code, with a search for lower electronic states, 2 runs (108 atoms): 31 to 1,487 s each on 16 vCPUs (AMD EPYC, Intel Xeon).", "r²SCAN+rVV10 single point on a slab in our DFT code, with a search for lower electronic states (108 atoms): 227 s on 16 vCPUs (AMD EPYC).", "optB88-vdW single point on a slab in our DFT code, with a search for lower electronic states (108 atoms): 95 s on 16 vCPUs (Intel Xeon).", "RPBE single point on a slab in our DFT code, with a search for lower electronic states (108 atoms): 122 s on 16 vCPUs (Intel Xeon).", "searches for saddles and their ends with a learned potential, and not DFT (116 atoms): 33 s on one shared H100.", "rev-vdW-DF2 single point on a slab in our DFT code, with a search for lower electronic states (116 atoms): 776 s on 32 vCPUs (Intel Xeon).", "r²SCAN+rVV10 single point on a slab in our DFT code, with a search for lower electronic states (116 atoms): 1,694 s on 32 vCPUs (AMD EPYC).", "optB88-vdW single point on a slab in our DFT code, with a search for lower electronic states (116 atoms): 256 s on 32 vCPUs (Intel Xeon).", "RPBE single point on a slab in our DFT code, with a search for lower electronic states (116 atoms): 305 s on 32 vCPUs (Intel Xeon).", "rev-vdW-DF2 force constants of an adsorbate by finite differences in our DFT code, 2 runs (116 atoms): 688 to 1,016 s each on 16 vCPUs (AMD EPYC)."]}